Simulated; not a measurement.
{"formula": "CaGaSbO5", "space_group": "C2/c", "property": "Seebeck coefficient against doping and temperature", "of": {"carriers": "holes"}, "method": {"name": "Boltzmann equation at a constant relaxation time, on HSE06's bands with spin–orbit coupling, as our own script fitted them to its levels and r²SCAN's", "program": "The DFT code and BoltzTraP2 26.3.1", "known_error": "In our only tests with gaps over 1 eV in r²SCAN, on three oxides and TiCoSb, whose gaps reach 2.2 eV, it fell short of all 14 measured coefficients, typically by a third."}, "notes": ["BoltzTraP2 interpolated the bands from 205 k-points that symmetry leaves distinct, and misses further points near the edges by about 1 meV.", "Each mass is that of one parabolic band with as many holes and the same conductivity or Seebeck coefficient.", "The values without an axis are for grains of all orientations side by side. In so low a symmetry the axes are the conductivity's principal ones, which are found anew at each doping and temperature.", "While one sign of carrier conducts, the coefficient depends on how the relaxation time changes with energy, and not on its length. The second set of values has scattering in proportion to the density of states, which in doped crystals missed measurements by more, nearly always falling short, and sometimes had the wrong sign.", "Doping only moves the Fermi level in the static crystal's bands, which is crude at 10²¹ per cm³. Phonon drag and polarons are left out, and whether the crystal can be so doped or so heated isn't calculated.", "The remaining notes are on the crystal's structure and ground state.", "The gap in r²SCAN is typically 20 to 30% too narrow, by our tests."], "caution": "Some of these results are doubtful; see the notes after them.", "values": {"net_doping_per_cm3": [1e+18, 1e+19, 1e+20, 1e+21], "seebeck_coefficient_microvolt_per_K": {"300 K": [678, 480, 287, 124], "600 K": [765, 567, 369, 178], "900 K": [801, 603, 405, 208]}, "seebeck_coefficient_with_scattering_by_density_of_states_microvolt_per_K": {"300 K": [600, 402, 212, 73], "600 K": [709, 511, 315, 138], "900 K": [762, 564, 366, 176]}, "seebeck_coefficient_by_axis_microvolt_per_K": {"best conducting": {"300 K": [660, 463, 270, 118], "600 K": [759, 560, 364, 178], "900 K": [800, 601, 403, 207]}, "second": {"300 K": [655, 457, 263, 159], "600 K": [799, 601, 401, 196], "900 K": [819, 621, 422, 222]}, "third": {"300 K": [764, 566, 368, 91], "600 K": [729, 531, 333, 139], "900 K": [770, 572, 373, 178]}}, "conductivity_over_relaxation_time_1e18_per_ohm_m_s": {"300 K": [0.0097, 0.096, 0.94, 8.2], "600 K": [0.0076, 0.076, 0.76, 6.9], "900 K": [0.0062, 0.062, 0.62, 5.8]}, "conductivity_over_relaxation_time_by_axis_1e18_per_ohm_m_s": {"best conducting": {"300 K": [0.017, 0.17, 1.7, 13], "600 K": [0.012, 0.12, 1.2, 11], "900 K": [0.0099, 0.099, 0.98, 9.2]}, "second": {"300 K": [0.0065, 0.065, 0.63, 6.8], "600 K": [0.0065, 0.065, 0.65, 6.5], "900 K": [0.006, 0.06, 0.6, 5.7]}, "third": {"300 K": [0.0051, 0.051, 0.53, 4.6], "600 K": [0.004, 0.04, 0.39, 3.2], "900 K": [0.0028, 0.028, 0.27, 2.4]}}, "fermi_level_below_the_valence_band_top_eV": {"300 K": [-0.14, -0.08, -0.01, 0.07], "600 K": [-0.34, -0.22, -0.1, 0.04], "900 K": [-0.56, -0.38, -0.2, -0.01]}, "conductivity_mass_in_electron_masses": {"300 K": [2.9, 2.9, 3.0, 3.4], "600 K": [3.7, 3.7, 3.7, 4.1], "900 K": [4.5, 4.5, 4.6, 4.9]}, "seebeck_mass_in_electron_masses": {"300 K": [4.2, 4.2, 4.2, 4.7], "600 K": [4.1, 4.1, 4.1, 3.9], "900 K": [3.6, 3.6, 3.6, 3.4]}, "highest_power_factor_over_relaxation_time_1e10_W_per_m_K2_s": {"300 K": 13, "600 K": 22, "900 K": 25}, "doping_at_that_power_factor_per_cm3": {"300 K": 9e+20, "600 K": 1e+21, "900 K": 1e+21}, "seebeck_coefficient_at_that_power_factor_microvolt_per_K": {"300 K": 134, "600 K": 178, "900 K": 208}, "gap_of_these_bands_eV": 4.35}, "structure": {"cell": {"a": 6.73, "b": 9.093, "c": 7.323, "beta": 114.33}, "sites": [["Ca", "4e", 0, 0.333, 0.25], ["Ga", "4e", 0, 0.6858, 0.25], ["Sb", "4a", 0, 0, 0], ["O", "4e", 0, 0.0781, 0.25], ["O", "8f", 0.1069, 0.2011, 0.6037], ["O", "8f", 0.1917, 0.4472, 0.9219]], "relaxed_in": "r²SCAN", "starting_structure": "a calculated one from the Alexandria database"}, "ground_state": {"method": "r²SCAN", "program": "dft", "energy_above_hull_meV_per_atom": 0, "magnetic_order": "none"}, "notes_on_the_results": {"notes": ["The bands are r²SCAN's, corrected by a fit to HSE06's own levels at 40 k-points. Near the edges the fit misses a point that is left out of it by about 3 meV, on average.", "The bands have a gap of 4.35 eV, against a gap of 3.25 eV in r²SCAN with spin–orbit coupling.", "Within 0.3 eV of their top, the valence bands have maxima at Γ (one valley).", "The highest power factor is sought among the dopings of 10¹⁷ to 10²¹ per cm³ that give the coefficient the carriers' own sign, and leave the Fermi level within 0.5 eV of the gap. At 600 and 900 K it is still rising at one of those limits."]}, "run_times": {"this_property": ["r²SCAN+SOC single point with band energies, 5 runs (16 atoms, 48 k-points): from 8 s (bands at 10 k-points) to 35 s (bands at 66 k-points) on 16 vCPUs, summing to 1.9 min.", "Gaussian-process model of a hybrid's correction to the bands, 3 runs: 1 to 2 s each on 4 vCPUs (AMD EPYC), summing to 4 s.", "HSE06+SOC single point with band energies, 3 runs (16 atoms, 3×3×3 k-mesh, light settings): from 52 s (bands at 9 k-points) to 2.1 min (bands at 12 k-points) on 16 vCPUs, summing to 4.8 min.", "BoltzTraP2, band interpolation and Boltzmann transport (16 atoms, 11 bands, 205 irreducible k-points): 5 s on 4 vCPUs (AMD EPYC).", "BoltzTraP2, band interpolation and search for valleys (16 atoms, 11 bands, 205 irreducible k-points): 2 s on 4 vCPUs (AMD EPYC).", "Together these used 1.8 vCPU-hours."]}}